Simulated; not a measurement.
{"formula": "TiCoNiSn", "space_group": "F-43m", "property": "magnetic ground state among collinear orders", "method": {"name": "r²SCAN", "program": "dft", "known_error": "On metals of V to Ni other than oxides and halides in our tests, it told rightly whether a magnet has a net moment or is an antiferromagnet in 82 of 96, made strong magnets' net moments 14% too large on average, and gave moments to 13 of 22 that have no magnetic order. Its competing phases and elements may have used any of our builds. Put on one zero, their energies agreed within 0.13 meV per atom in nine of ten, but about one magnetic run in fifty ended in another state."}, "notes": ["The moments are spins alone, and a site's is that within a sphere whose radius is about 0.4 of its atom's shortest bond.", "The values with spin–orbit coupling rest on a further run, with no atom moved and the spins started along c. All the others leave it out.", "r²SCAN puts the magnetic metals Cr, Fe and Co too low in energy beside many of their compounds, so one that has been made can seem unstable, most of all where that element is among its competing phases.", "Plain r²SCAN's moments in the antiferromagnetic metals that we tested were about right where the measured ones are large, but 1 to 2 μB too high where those are about 2 μB or less. Plain r²SCAN also gives moments, small or large, to many metals that have no magnetic order."], "caution": "Some of these results are doubtful; see the notes after them.", "values": {"magnetic_order": "antiferromagnetic", "kind_of_order_is_decided_in_this_method": true, "net_moment_μB_per_formula_unit": 0.0, "site_moments_μB": {"Co": [1.45, -1.45], "Ni": [0.14, -0.14]}, "with_spin_orbit": {"sizes_of_spin_moments_μB": {"Co": 1.45}}, "without_it_on_the_same_k_points": {"sizes_of_spin_moments_μB": {"Co": 1.45}}, "list_of_orders": [{"order": "the ground state's order (spins opposed in half of the Co–Co pairs at 4.30 Å and all at 6.09 Å)", "energy_meV_per_magnetic_atom": -39}, {"order": "spins opposed in 2/3 of the Co–Co pairs at 4.30 Å and 1/3 at 6.09 Å", "energy_meV_per_magnetic_atom": -8.5}, {"order": "parallel spins", "energy_meV_per_magnetic_atom": 0}, {"order": "spins opposed in 2/3 of the Co–Co pairs at 4.30 Å and none at 6.09 Å", "energy_meV_per_magnetic_atom": 5.6}]}, "structure": {"cell": {"a": 6.081}, "sites": [["Ti", "4a", 0, 0, 0], ["Co", "4c", 0.25, 0.25, 0.25], ["Ni", "4d", 0.75, 0.75, 0.75], ["Sn", "4b", 0.5, 0.5, 0.5]], "relaxed_in": "r²SCAN", "starting_structure": "a calculated one from the Materials Project"}, "ground_state": {"method": "r²SCAN", "program": "dft", "energy_above_hull_meV_per_atom": 82}, "notes_on_the_results": {"notes": ["By their coarse meshes of k-points, the list's energies can be several meV off.", "Spins are opposed in half of the Co–Co pairs at 4.30 Å and in all at 6.08 Å. The spins form alternating (111) layers, 3.5 Å apart.", "This is the lowest state found from six collinear starts. The list's distances and energies, per Co, are from rougher runs with fewer k-points, on the structure relaxed from parallel spins. With the two compared states relaxed and with the full k-points, this state lies 43 meV per Co below parallel spins. The list leaves out the state without moments, which lies at +217.", "In its magnetic order, a distortion shifts atoms by up to 0.02 Å, which is averaged out in the structure that is given."]}}